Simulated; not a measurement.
{"formula": "Sr2RhCu3Sn4", "space_group": "P-4m2", "property": "optical response and colour of a metal", "method": {"name": "r²SCAN", "program": "dft", "known_error": "In our tests on 21 metals, its reflectance near 633 nm missed the measured one by 4 percentage points in the median, but by 19 to 28 in copper, TiN and AuAl₂, and in an earlier test by 38 in VN."}, "notes": ["The spectrum is that of independent particles, without local fields or spin–orbit coupling. The free electrons' damping isn't calculated, but taken as 0.1 eV. The transitions between bands are smeared by 0.1 eV, and their lifetimes, which would smooth peaks and dips, are left out.", "A reflectance is a flat surface's at normal incidence, and the colour is that of its mirror reflection in daylight. They and ε are means over polarisations. The film is free-standing and has that mean ε, and the sunlight is AM1.5G. The sphere is far smaller than the wavelength, and a value for a range is a mean over photon energy.", "r²SCAN puts the filled d bands of Cu too high, so any transitions from them begin too low, in a true metal by some tenths of an eV.", "The lowest plasmon is taken as the first energy at which ε₁ rises through zero with an ε₂ under 2, or under 5 if that zero is sharp. The strongest peak of energy loss can lie far higher. Over 8 eV ε₁ often grazes zero, so the plasmon can be many eV wide, and another zero could have counted. Its energy hasn't been tested against measurement."], "structure": {"cell": {"a": 4.541, "c": 10.772}, "sites": [["Sr", "2g", 0, 0.5, 0.2435], ["Rh", "1a", 0, 0, 0], ["Cu", "1b", 0.5, 0.5, 0], ["Cu", "2g", 0, 0.5, 0.6346], ["Sn", "1c", 0.5, 0.5, 0.5], ["Sn", "1d", 0, 0, 0.5], ["Sn", "2g", 0, 0.5, 0.8777]], "relaxed_in": "r²SCAN", "starting_structure": "a calculated one from the Alexandria database"}, "values": {"unscreened_plasma_energy_of_free_electrons_eV": 4.9, "least_unscreened_plasma_energy_over_polarisations_eV": 2.16, "polarisation_of_plasmon_and_onset": "across c", "lowest_plasmon_eV": 12.35, "interband_onset_eV": null, "reflectance_percent": {"450 nm": 43, "550 nm": 55, "633 nm": 65, "650 nm": 66}, "permittivity_at_633_nm": {"ε1": -9.1, "ε2": 11}, "interband_ε2": {"0.5 eV": 52, "0.75 eV": 52, "1 eV": 27, "1.25 eV": 35, "1.5 eV": 19, "2 eV": 9.8, "3 eV": 9.1, "5 eV": 6.5}, "plasmonic_quality_−ε1/ε2_at_633_nm": 0.84, "colour_CIELAB": {"L*": 79, "a*": 6, "b*": 13, "C*": 14}, "sunlight_absorbed_by_an_opaque_piece_percent": 36, "daylight_through_a_10_nm_film_percent": 43, "width_of_hyperbolic_range_eV": 0.0, "absorption_of_a_small_sphere_in_water_um2_per_um3": {"400 to 700 nm": 26, "700 to 1350 nm": 4.7}, "mean_interband_ε2_from_800_to_2500_nm": 36}, "ground_state": {"method": "r²SCAN", "program": "dft", "energy_above_hull_meV_per_atom": 47, "magnetic_order": "none"}, "notes_on_the_results": {"notes": ["The free electrons' plasma energy is 4.90 eV (5.8 across c and 2.2 along c). The plasmon is given for light polarised across c, where the crystal conducts best. With the transitions between bands, the lowest plasmon lies at 12.35 eV, where that polarisation's ε₁ rises through zero and ε₂, with the free electrons' part, is 0.68.", "Up to 8 eV, the mean ε₂ of the transitions between bands has a local peak of 9.3 at 2.9 eV. For light polarised across c, the ε₂ of the transitions between bands is already over 1 at 0.3 eV, the lowest energy that is looked at, so no onset is given. A clear window, in which it stays under 1 just above the plasmon, is looked for only where the plasmon lies under 5 eV.", "At 633 nm, by axis, ε is −11 + 11i across c and −5.8 + 10i along c. Depending on the polarisation, it reflects 69% across c and 57% along c, a contrast of 11 points by the unrounded values.", "The absorption of a small sphere of it in water has no strong, clear peak between 0.5 and 5 eV, but rises to 79 μm² per μm³ by 5 eV. The sphere's plasmon needs ε₁ near −3.5 and a small ε₂.", "From 2.37 eV to 4.60 eV, ε₁ is negative for one polarisation and positive for another, and that is the widest of several such stretches. But to count as hyperbolic it has to be larger in size than ε₂ in both, and no such range is 0.05 eV wide. Within that stretch it comes nearest at 3.28 eV, where ε is −2.8 + 7.8i across c and 2.8 + 8.8i along c."]}, "run_times": {"this_property": ["r²SCAN single point with independent-particle optics (10 atoms, 256 k-points, 128-point k-mesh for the optics, 156 bands, k·p interpolation between the k-points): 2.2 min on 4 vCPUs (AMD EPYC)."]}}